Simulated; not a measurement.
{"formula": "Ca3Ag8Sn", "space_group": "R3m", "property": "orbital make-up of the electronic states", "method": {"name": "r²SCAN, with Löwdin's projections of the states", "program": "our DFT code", "known_error": "In our tests on 61 crystals, our DFT code and VASP agreed within 0.05 eV on a centre and 1 point on a share nine times in ten, but another choice of orbitals often changes a share by 10 to 60% of itself, and typically moves a centre by 0.1 eV, or by 0.3 for an early metal's d and 0.7 for a metal's p."}, "notes": ["Our DFT code projects the states on free atoms' orbitals, made orthogonal by Löwdin's method, and our own script averages over energy, so counts and shares are approximate.", "A shell's centre is the mean energy of the middle 80% of its filled states, over all its element's atoms, and its marks are the means around their 10% and 90% points. Its count includes its share of the bonds, so a formally empty shell has one too.", "Energies are from the Fermi level, and states are counted down to −12 eV, or −17 for Sn 5s and Sn 5p. A shell may have gaps between its marks, so its centre is a mean and needn't be a level. Weight in a distant band can pull a mark far out, and the centre too.", "Densities of states are of both spins, and are converged to about 5%, except beside narrow peaks and in dips. Those at the Fermi level are averaged over about 0.1 eV, so beside a steep edge they take in its tail.", "The empty d shell of Ca is projected on for the shares, and not for the counts.", "The d shell of Ca is wide enough to take in part of the neighbours' states, so its weight at the Fermi level can be too high.", "These states are calculated without spin–orbit coupling, which would split Sn 5p."], "caution": "Some of these results are doubtful; see the notes after them.", "values": {"filled_shells": {"Ag 4d": {"electrons_per_atom": 9.9, "centre_eV": -5.03, "lower_mark_eV": -6.1, "upper_mark_eV": -3.9}, "Sn 5s": {"electrons_per_atom": 1.8, "centre_eV": -7.02, "lower_mark_eV": -8.4, "upper_mark_eV": -2.7}, "Sn 5p": {"electrons_per_atom": 3.6, "centre_eV": -2.25, "lower_mark_eV": -5.5, "upper_mark_eV": -0.5}}, "states_at_the_fermi_level_per_eV_per_atom": 0.3, "mean_states_per_eV_per_atom_in_ranges_from_the_fermi_level": {"−1.5 to 0 eV": 0.35, "−0.3 to 0 eV": 0.32, "0 to 0.3 eV": 0.45, "0 to 1.5 eV": 0.43}, "shares_at_the_fermi_level_percent": {"Ca 3d": 25, "Sn 5p": 13, "Ag 4d": 7, "Sn 5s": 1, "the rest": 54}, "states_at_the_fermi_level_per_eV_per_atom_of_its_element": {"Ca 3d": 0.3, "Ag 4d": 0.032, "Sn 5s": 0.041, "Sn 5p": 0.46}}, "structure": {"cell": {"a": 5.61, "c": 28.156}, "sites": [["Ca", "3a", 0, 0, 0], ["Ca", "3a", 0, 0, 0.1288], ["Ca", "3a", 0, 0, 0.5156], ["Ag", "3a", 0, 0, 0.319], ["Ag", "3a", 0, 0, 0.8188], ["Ag", "9b", 0.1662, 0.8338, 0.4028], ["Ag", "9b", 0.1679, 0.8321, 0.9012], ["Sn", "3a", 0, 0, 0.6356]], "relaxed_in": "r²SCAN", "starting_structure": "a calculated one from the Alexandria database"}, "ground_state": {"method": "r²SCAN", "program": "our DFT code", "energy_above_hull_meV_per_atom": 66, "magnetic_order": "none"}, "notes_on_the_results": {"notes": ["Within 1.5 eV of the Fermi level the density of states, per eV and atom and averaged over about 0.1 eV, is highest (0.56) at +0.85 eV. Within 1.5 eV of the Fermi level it is lowest (0.26) at −0.70 eV.", "The rest of the states lies in shells that aren't named, such as most elements' outer s, or in no orbital, as between the atoms. At the Fermi level it is so large that the named shells are a poor description. Most metals' empty p shells aren't projected on, so their neighbours' counts and shares take in part of that weight."]}, "run_times": {"this_property": ["Our DFT code, r²SCAN single point with density of states, 2 runs (12 atoms, 8×8×8 k-mesh, 14×14×14 k-mesh for the density of states): 80 to 91 s each on 16 vCPUs (AMD EPYC).", "Of these, the runs added for the analysis of the shells (methods run: r²SCAN) used 24 vCPU-minutes.", "Of these, the runs added for the analysis of the Fermi level (methods run: r²SCAN) used 21 vCPU-minutes.", "A calculation may also rest on runs that weren't added for it."]}}